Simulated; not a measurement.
{"step": "TiF4* + Al* → TiF3* + AlF*", "covered_by": "Al*, 24 in the cell, or 17.5 a nm²", "face": "γ-TiAl(110)", "about": "Part of a network of reactions for the thermal atomic layer deposition of TiAl on itself. The slab was cut from the crystal at rev-vdW-DF2's lattice (a = 2.808, c = 4.064 Å), and is 8.4 Å thick, with its lowest 57% of atoms held and Al outermost. Its indices are those of the usual four-atom cell, whose a is √2 times that one. In rev-vdW-DF2 it had the lowest surface energy, by only 1 to 3%, of 8 endings of 5 low-index faces that aren't polar, each in its smallest cell, at chemical potentials midway between those of the film's equilibria with its two neighbouring solids. In rev-vdW-DF2's tests of this slab with Cl, CO and an adatom, a finer k-mesh than the energies' moved an energy of adsorption by up to 0.02 eV (1.3%), a wider cell (where the site was the same) by 0.02 eV (1.4%), and more held layers by 0.09 eV (6.0%), where the percentages are of those energies' mean size. The film is taken to be this form of the crystal, though it may grow in another, or be amorphous. The clean slab has no moment in rev-vdW-DF2, but r²SCAN+rVV10 has a magnetic state that is 5 meV an atom lower, which isn't used.", "method": "Plane-wave PAW DFT in our DFT code. rev-vdW-DF2 made the structures and vibrations, from starts that learned potentials proposed, and r²SCAN+rVV10, optB88-vdW and RPBE are single points on those structures. optB88-vdW is close kin to rev-vdW-DF2, so their agreement shows little. RPBE has no dispersion, so it binds large fragments too weakly, to the slab and to each other. A star marks what is adsorbed. Energies are electronic, with no zero-point energy unless they say so. PET-MAD ran with D3 dispersion. The slab is Al48Ti36, with its lowest 48 atoms held, in a cell of 1.37 nm² by 27.5 Å, with a dipole correction. Its k-mesh is 2×2 shifted for structures and 3×3 for energies, which are extrapolated from a Gaussian smearing of 0.2 eV. Each energy had a search for lower electronic states. rev-vdW-DF2's also tested for a magnet, and the other methods have spin only where it found one. In a bond or a structure the slab's atoms are marked (s) and the layer's (l), and z is from the slab's highest atom under the layer alone. Atoms count as bonded within 1.22 times the sum of their covalent radii plus 0.1 Å, and hollows of different stacking aren't told apart. Wavenumbers are with the slab held still, so by the reduced mass the stretch of a bond to one of its atoms is too low, by up to about half where that atom is much the lighter. The layer is held still too, so the stretch of a heavy atom's bond to one of its light atoms can be several times too low. The layer serves as the surface. Its atoms stay near their places in the lowest arrangement found in which all touch the slab, and none of the slab's moves by over about 1.8 Å. Each energy is taken against that layer alone. Whatever the equation names is added to the whole layer. Whether such a layer would form, or last at a process's temperature, isn't tested here. Each reactant and product is at its lowest found, in a cell of its own with the whole layer.", "the_layer_alone_in_rev-vdW-DF2": {"copies_by_their_bonds": {"Al to 4 Al and 1 Ti": 12, "Al to 1 Al": 12}, "contacts_of_bonding_length_between_copies": {"Al–Al": 72}}, "search": "The learned potential PET-MAD began 18 scans and 40 guesses with the bonds half made, and refined the lowest. DFT tried 3 of its lowest paths, and a lower one may exist. Moves between sites are taken to be faster than the step.", "known_errors": ["Against 15 barriers of small molecules on Ru, Rh, Ir and NiAl, derived from measurements (three are those of functionals that match molecular beams, one of them RPBE), the mean absolute error was 0.41 eV (46% of the mean size) in rev-vdW-DF2, 0.50 (55%) in r²SCAN+rVV10, 0.35 (39%) in optB88-vdW and 0.16 (18%) in RPBE. On average rev-vdW-DF2 put the 7 from the gas 0.56 eV (77%) too low, the 5 splittings on the surface 0.29 eV (31%) too low and the 3 recombinations 0.28 eV (22%) too high. In rev-vdW-DF2, 29 differences between them of over 0.2 eV (0.87 on average) were 58% off, and 86% had the right sign. So rev-vdW-DF2 missed our pass mark (0.2 eV and 25%, with differences under 50% off and 85% right in sign). RPBE met it. Trends between faces are barely tested. No measured case had a halogen, a precursor or a large ligand, or was on Mo or a silicide.", "In all 26 whole reactions that were checked against tabulated enthalpies (of metal halides, carbonyls and RuO₄), all four methods put the way from the gaseous precursor to the film too far uphill, by a mean 1.6 to 1.9 eV a molecule (47% to 57% of the mean size). Their spread doesn't show this error, and how it's shared among the steps is unknown.", "That check is of clean faces. Among spectators only two values were checked, water's binding among O on Ru and CO's barrier to burning among O on Rh (with 0.44 of a layer, against the measured 0.5), and the mean absolute error was 0.18 eV (20% of the mean size) in rev-vdW-DF2, 0.33 (37%) in r²SCAN+rVV10, 0.18 (21%) in optB88-vdW and 0.27 (30%) in RPBE. These are too few for a pass.", "A lower arrangement may exist. A fragment that is no step's reactant has seldom had such a start.", "Of 161 random states and tops on covered faces, a search twice as long from another seed found one lower by over 0.1 eV for 29 (18%), by 1.12 eV at most, and only a higher one for 25. It found one for 1 of the 2 that had none.", "In 14 random cases with no spin in the narrower cells, VASP's r²SCAN+rVV10 gave the saddles' heights over their two ends within 0.008 eV of this program's on average (1.0% of their mean size), and 0.04 eV at worst."], "outcome": "The top is a saddle that was converged on DFT's forces, with a negative curvature along its mode. DFT relaxations from its two sides gave the structures before and after it. Those could stop at 0.05 eV/Å, so either may be a shelf and no true minimum.", "top_above_the_reactants_eV": {"covered": {"rev-vdW-DF2": 0.86, "r²SCAN+rVV10": 1.03, "optB88-vdW": 0.89, "RPBE": 0.71, "range": "0.32 eV, 37% of their mean size (0.17 eV without RPBE)"}, "clean": {"rev-vdW-DF2": 0.4, "r²SCAN+rVV10": 0.48, "optB88-vdW": 0.42, "RPBE": 0.49}}, "rise_of_the_top_from_the_clean_face_eV": {"rev-vdW-DF2": 1.23, "r²SCAN+rVV10": 1.21, "optB88-vdW": 1.24, "RPBE": 1.09, "range": "0.15 eV, 13% of their mean size (0.03 eV without RPBE)", "signs": "agree"}, "rates": {"about": "By transition-state theory, at kT/h over the highest in free energy of the top and the two sides, with no tunnelling, diffusion or count of equivalent paths. Where two fragments meet, a constant is per site, and is to be multiplied by both coverages. The adsorbate's atoms vibrate harmonically on a rigid slab, with imaginary modes and those under 50 cm⁻¹ raised to that, which understates the entropy of what is loosely bound. They leave out the layer's own vibrations and the entropy of its arrangements. The products apart have no energy here, so no rise to them is counted.", "°C": [200, 300, 400], "forward": {"rev-vdW-DF2_zero_point_change_to_the_top_eV": -0.03, "rev-vdW-DF2_prefactor_over_the_top_at_300_°C_per_s": "3.9e+13", "log10_rate_constant_per_s": {"rev-vdW-DF2": [4.8, 6.4, 7.5], "r²SCAN+rVV10": [3.0, 4.9, 6.2], "optB88-vdW": [4.4, 6.1, 7.2], "RPBE": [6.4, 7.7, 8.6], "range": [3.4, 2.8, 2.4], "range_without_RPBE": [1.8, 1.5, 1.3]}}}, "in_rev-vdW-DF2": {"apart": {"TiF4*": "Ti to 5 Al; F to 1 Al (×4)", "Al*": "Al to 5 Al"}, "along_the_path": {"before": {"eV_against_the_top_on_the_structures_mesh": -0.53, "parting_Ti1–F4_Å": 2.0, "forming_F4–Al6_Å": 3.34, "bonded": "Ti to 4 Al; F to 1 Al (×3); Al to 5 Al"}, "top": {"eV_against_the_top_on_the_structures_mesh": 0.0, "parting_Ti1–F4_Å": 2.67, "forming_F4–Al6_Å": 2.25, "bonded": "Ti to 5 Al; F to 1 Al (×3); Al to 5 Al"}, "after": {"eV_against_the_top_on_the_structures_mesh": -0.31, "parting_Ti1–F4_Å": 3.59, "forming_F4–Al6_Å": 1.83, "bonded": "Ti to 5 Al; F to 1 Al (×3); Al to 5 Al"}}, "at_the_top": {"bonds_to_the_slab_Å": {"Ti1–Al(l)": [2.8, 2.83, 2.85, 2.96, 3.05], "F2–Al(l)": [1.82], "F3–Al(l)": [1.84], "F4–Al(l)": [1.8], "Al6–Al(l)": [2.69, 2.75, 2.77, 2.79, 2.84]}, "own_bonds_Å": {"Ti1–F2": 2.04, "Ti1–F3": 2.02, "Ti1–F5": 1.79, "F4–Al6": 2.25}, "bader_charge_e": -1.5, "bader_charges_e": {"Ti1": 1.54, "F2": -0.86, "F3": -0.87, "F4": -0.96, "F5": -0.64, "Al6": 0.28}, "work_function_eV": {"the_layer_alone": 4.44, "with_it": 4.58}, "wavenumbers_cm-1": "191i 78 91 100 108 133 153 163 167 179 193 206 320 346 385 414 418 673", "structure_Å": "Ti1 0.00 0.00 4.26; F2 -1.36 1.49 4.54; F3 1.35 1.46 4.62; F4 -2.43 -1.11 4.44; F5 0.22 -1.31 5.46; Al6 -4.02 -2.65 4.08; Al(l) 2.04 -1.25 2.82; Al(l) -2.08 -1.14 2.67; Al(l) -1.98 1.84 2.86; Al(l) 1.97 1.74 2.92; Al(l) 0.01 0.29 1.45; Al(l) -4.08 -2.60 1.31; Al(l) -5.97 -1.11 2.92; Al(l) -2.13 -4.13 2.88; Al(l) -6.07 -4.08 2.85"}}, "notes": ["The equation's Al* is a further atom on the whole layer, which is often bound more weakly than the layer's own, and its coverage isn't the layer's. Handing the same piece to the layer's own atoms is another step, the plain splitting."], "doubts": ["Some of these results are doubtful; see the notes after them."], "notes_on_the_results": {"doubts": ["On the clean face, past the top the new bond has formed, but the products are still joined. DFT didn't follow the rest of the way, so the barrier may be too low."]}, "run_times": ["a search for a fragment's layers with the learned potential PET-MAD (114 atoms): 3,559 s on 16 vCPUs (AMD EPYC).", "anneals by molecular dynamics, and relaxations with a learned potential, and not DFT (108 atoms): 106 s on one shared H100.", "relaxations with a learned potential, and not DFT (108 atoms): 1 s on one shared H100.", "rev-vdW-DF2 relaxation of a slab in our DFT code, 2 runs (108 atoms): 40 to 80 s each on 16 vCPUs (AMD EPYC, Intel Xeon).", "rev-vdW-DF2 single point on a slab in our DFT code, with a search for lower electronic states, 4 runs (108 to 114 atoms): 56 to 735 s each on 16 vCPUs (Intel Xeon).", "a search for a fragment's poses with the learned potential PET-MAD (113 atoms): 1,389 s on 16 vCPUs (Intel Xeon).", "a search for a step's saddles with the learned potential PET-MAD (114 atoms): 1,448 s on 16 vCPUs (AMD EPYC).", "rev-vdW-DF2 search for a saddle and its ends in our DFT code, with the learned potential PET-MAD choosing the steps (114 atoms): 1,546 s on 16 vCPUs (Intel Xeon).", "r²SCAN+rVV10 single point on a slab in our DFT code, with a search for lower electronic states, 2 runs (108 to 114 atoms): 217 to 461 s each on 16 vCPUs (AMD EPYC, Intel Xeon).", "optB88-vdW single point on a slab in our DFT code, with a search for lower electronic states, 2 runs (108 to 114 atoms): 52 to 98 s each on 16 vCPUs (AMD EPYC).", "RPBE single point on a slab in our DFT code, with a search for lower electronic states, 2 runs (108 to 114 atoms): 46 to 77 s each on 16 vCPUs (AMD EPYC, Intel Xeon).", "rev-vdW-DF2 force constants of an adsorbate by finite differences in our DFT code (114 atoms): 686 s on 16 vCPUs (Intel Xeon)."]}